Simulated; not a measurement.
{"material": "ScNiSi on InP(001)", "family": "metallic compounds on III–V and II–VI semiconductors", "design": {"semiconductor": "InP", "face": "(001)", "contact": "ScNiSi"}, "name": "ScNiSi on InP(001)", "semiconductor": "InP", "semiconductor_face": "(001)", "contact": "ScNiSi", "contact_structure": "relaxed from COD 1523283", "contact_space_group": "Pnma", "spin": "none, so any magnetic order is left out", "terminating_element": null, "segregated_element": null, "method": "Periodic cells of alternating semiconductor and contact, each with two interfaces and its own orientation of the contact, which takes the strain. The learned potential PET-MAD chose each cell's endings and arrangement. Our DFT code then relaxed all but the semiconductor's middle in r²SCAN (PAW, 480 eV). A barrier joins r²SCAN's Fermi level to the bulk's HSE06 band edges through the electrostatic potential in that middle, with spin–orbit coupling in the valence edge. It and the interface energy are means of the cell's two interfaces. The interface energy is against the bulk semiconductor and the strained contact, whose strain energy is the learned potential's, at the chemical potentials given, and against the pure element for any added atoms. A relaxation has settled once its forces are under 0.12 eV/Å and the next step promises under 0.03 eV, or once they are under 0.35 eV/Å and two steps have gained under 0.03 eV.", "check_against_measurements": {"summary": "This method failed its comparison with measurements on such contacts. Against 47 published barriers of cleanly laid contacts on III–V crystals, nearly all pure metals and two on an antimony-covered face, it was 0.30 eV off (root mean square), and 0.19 eV too low on average. The difference between two contacts on one crystal was 0.22 eV off, which is worse than the 0.17 eV of predicting none, though the difference between two semiconductors under one metal did beat that. These compounds, the ordered alloys and interface energies are unchecked. So these values are this method's, and aren't known to be a real contact's.", "properties": {}}, "notes": ["every interface is clean and at 0 K; the search lets the outer 3 to 4 Å of each crystal mix, which for a reactive metal can take up most or all of the contact, as that may be only 11 Å thick", "the search is short and can miss the lowest arrangement, and the barriers have no image lowering or band bending", "the k-mesh is shifted to leave out the zone's centre, so states at a band's very edge aren't sampled; a negative barrier means that the Fermi level lies in the band, and its size is rough", "VASP supplied the band edges' small steps from the k-mesh to the true extrema, and the spin–orbit shift"], "caution": "Some of these results are doubtful; see the notes after them.", "electron_barrier_eV": 0.2, "hole_barrier_eV": 1.13, "hse06_band_gap_eV": 1.34, "interface_energy_J_per_m2": 0.06, "values_are": "means over the cells", "cells_without_a_result": 0, "barrier_standard_error_eV": 0.31, "barrier_standard_error_is": "from the difference between a cell's two interfaces", "chemical_potentials_against_the_elements_eV": {"In": -0.38, "P": -0.38, "Sc": -0.92, "Ni": -0.92, "Si": -0.92}, "cells": [{"contact_face": "(001)", "contact_strains_percent": [4.7, -2.4], "area_angstrom2": 104.6, "formula": "In48Ni32P56Sc41Si32", "electron_barrier_eV": 0.12, "hole_barrier_eV": 1.21, "interface_energy_J_per_m2": 0.02, "rough_electron_barriers_at_the_semiconductors_upper_and_lower_faces_from_the_field_in_its_middle_eV": [-0.17, 0.42], "k_mesh": [4, 2, 1], "largest_force_eV_per_angstrom": 0.065, "relaxation_settled": true, "thickest_mixed_layer_angstrom": 2.3, "contact_atoms": 105, "contact_atoms_over_3.6_angstrom_from_the_semiconductors": 72, "structure_from_the_learned_potential": {"lattice_angstrom": [[8.349, 0.0, 0.0], [0.0, 12.523, 0.0], [1.494, -0.8, 40.574]], "species": ["Si", "Si", "Si", "Si", "Ni", "Ni", "Ni", "Ni", "Ni", "Ni", "Ni", "Ni", "Si", "Si", "Si", "Si", "Sc", "Sc", "Sc", "Sc", "Sc", "Sc", "Sc", "Sc", "P", "P", "P", "P", "P", "P", "P", "In", "In", "Sc", "In", "In", "In", "In", "P", "P", "P", "P", "P", "P", "In", "In", "In", "In", "In", "In", "P", "P", "P", "P", "P", "P", "In", "In", "In", "In", "In", "In", "P", "P", "P", "P", "P", "P", "In", "In", "In", "In", "In", "In", "P", "P", "P", "P", "P", "P", "In", "In", "In", "In", "In", "In", "P", "P", "P", "P", "P", "P", "In", "In", "In", "In", "In", "In", "P", "P", "P", "P", "P", "P", "In", "In", "In", "In", "In", "In", "P", "P", "P", "P", "P", "P", "In", "In", "In", "In", "In", "P", "In", "P", "P", "P", "P", "P", "P", "Sc", "Sc", "Sc", "Sc", "Sc", "Sc", "Sc", "Sc", "Si", "Si", "Si", "Si", "Ni", "Ni", "Ni", "Ni", "Ni", "Ni", "Ni", "Ni", "Si", "Si", "Si", "Si", "Sc", "Sc", "Sc", "Sc", "Sc", "Sc", "Sc", "Sc", "Si", "Si", "Si", "Si", "Ni", "Ni", "Ni", "Ni", "Ni", "Ni", "Ni", "Ni", "Si", "Si", "Si", "Si", "Sc", "Sc", "Sc", "Sc", "Sc", "Sc", "Sc", "Sc", "Si", "Si", "Si", "Si", "Ni", "Ni", "Ni", "Ni", "Ni", "Ni", "Ni", "Ni", "Si", "Si", "Si", "Si", "Sc", "Sc", "Sc", "Sc", "Sc", "Sc", "Sc", "Sc"], "cartesian_positions_angstrom": [[4.551, 5.267, -16.041], [0.359, 5.254, -16.025], [0.339, 11.469, -15.907], [4.497, 11.489, -15.906], [4.499, 7.714, -15.761], [4.579, 1.409, -15.768], [0.326, 7.698, -15.756], [0.34, 1.389, -15.752], [2.462, 5.438, -14.965], [6.635, 5.33, -14.905], [6.585, 11.726, -14.836], [2.405, 11.607, -14.786], [2.465, 1.488, -14.776], [2.405, 7.834, -14.749], [6.597, 7.731, -14.733], [6.626, 1.582, -14.746], [4.462, 3.443, -13.97], [0.52, 3.402, -13.906], [4.493, 9.714, -13.611], [0.309, 9.708, -13.583], [4.452, 6.502, -13.227], [0.418, 6.47, -13.167], [0.38, 0.384, -13.106], [4.483, 0.387, -13.09], [2.454, 4.708, -12.83], [6.659, 4.676, -12.775], [6.562, 11.427, -12.615], [2.441, 11.367, -12.56], [6.705, 2.418, -12.539], [2.411, 8.209, -12.518], [6.566, 8.082, -12.48], [2.242, 1.906, -10.8], [3.741, 5.405, -10.546], [6.52, 6.206, -10.522], [6.99, 10.415, -10.205], [5.347, 1.952, -10.245], [1.522, 10.507, -10.187], [1.034, 6.554, -10.096], [2.129, 4.042, -9.01], [6.129, 4.129, -8.993], [6.367, 8.258, -8.913], [6.243, 12.496, -8.857], [2.142, 8.44, -8.784], [2.078, 0.093, -8.85], [4.149, 12.417, -7.379], [4.134, 4.1, -7.329], [4.29, 8.312, -7.418], [-0.004, 12.637, -7.385], [-0.075, 4.185, -7.507], [0.02, 8.414, -7.293], [4.173, 2.004, -5.895], [4.175, 6.231, -5.919], [4.18, 10.364, -5.889], [0.003, 2.176, -5.913], [0.004, 6.246, -5.939], [-0.006, 10.529, -5.89], [6.262, 10.436, -4.428], [6.262, 2.087, -4.428], [6.262, 6.262, -4.428], [2.087, 10.436, -4.428], [2.087, 2.087, -4.428], [2.087, 6.262, -4.428], [6.262, 0.0, -2.952], [6.262, 4.174, -2.952], [6.262, 8.349, -2.952], [2.087, 0.0, -2.952], [2.087, 4.174, -2.952], [2.087, 8.349, -2.952], [0.0, 8.349, -1.476], [0.0, 12.524, -1.476], [0.0, 4.174, -1.476], [4.174, 8.349, -1.476], [4.174, 12.524, -1.476], [4.174, 4.174, -1.476], [0.0, 10.436, 0.0], [0.0, 2.087, 0.0], [0.0, 6.262, 0.0], [4.174, 10.436, 0.0], [4.174, 2.087, 0.0], [4.174, 6.262, 0.0], [2.087, 6.262, 1.476], [2.087, 10.436, 1.476], [2.087, 2.087, 1.476], [6.262, 6.262, 1.476], [6.262, 10.436, 1.476], [6.262, 2.087, 1.476], [2.087, 8.349, 2.952], [2.087, 0.0, 2.952], [2.087, 4.174, 2.952], [6.262, 8.349, 2.952], [6.262, 0.0, 2.952], [6.262, 4.174, 2.952], [4.174, 4.174, 4.428], [4.174, 8.349, 4.428], [4.174, 12.524, 4.428], [0.0, 4.174, 4.428], [0.0, 8.349, 4.428], [0.0, 0.0, 4.428], [4.177, 6.264, 5.935], [4.121, 10.427, 5.891], [4.171, 2.094, 5.951], [0.036, 6.264, 5.939], [-0.056, 10.427, 5.881], [0.038, 2.09, 5.942], [6.283, 2.152, 7.387], [6.278, 6.193, 7.378], [6.207, 10.417, 7.31], [2.094, 2.159, 7.475], [2.103, 6.214, 7.45], [2.02, 10.424, 7.304], [6.473, 4.181, 8.876], [6.208, 12.489, 8.777], [2.016, 12.476, 8.807], [6.156, 8.35, 8.832], [1.967, 8.379, 8.862], [2.546, 4.217, 9.023], [4.121, 12.316, 10.185], [8.273, 12.356, 10.218], [4.059, 8.419, 10.266], [8.214, 8.371, 10.293], [4.584, 4.166, 10.756], [1.736, 4.379, 11.038], [7.641, 4.246, 11.213], [8.171, 10.436, 11.976], [3.984, 10.441, 11.987], [3.925, 1.252, 12.212], [8.001, 1.275, 12.249], [3.988, 6.949, 12.34], [8.066, 6.949, 12.407], [1.838, 2.591, 12.902], [6.034, 8.763, 12.924], [1.87, 8.768, 12.927], [5.942, 2.604, 13.061], [6.026, 12.005, 13.334], [1.897, 5.723, 13.385], [1.859, 11.989, 13.358], [5.972, 5.662, 13.47], [8.124, 10.124, 14.366], [3.953, 10.104, 14.379], [8.086, 3.824, 14.443], [3.896, 3.802, 14.491], [3.922, 1.333, 14.458], [3.954, 7.727, 14.487], [8.123, 1.381, 14.476], [8.109, 7.756, 14.513], [1.86, 10.053, 15.353], [6.041, 10.037, 15.353], [1.805, 3.821, 15.477], [6.012, 3.828, 15.518], [1.849, 1.316, 15.575], [6.017, 1.299, 15.591], [1.854, 7.548, 15.609], [6.024, 7.543, 15.63], [3.932, 12.014, 16.355], [3.931, 5.762, 16.41], [8.112, 12.019, 16.355], [8.105, 5.763, 16.405], [3.934, 8.854, 17.018], [3.933, 2.597, 17.008], [8.121, 8.854, 17.022], [8.097, 2.602, 17.002], [6.024, 10.67, 17.689], [6.017, 4.447, 17.774], [1.847, 10.678, 17.692], [1.834, 4.436, 17.753], [6.024, 6.906, 17.906], [6.021, 0.602, 17.865], [1.851, 6.895, 17.894], [1.851, 0.614, 17.859], [3.936, 10.774, 18.882], [3.92, 4.512, 18.905], [8.107, 10.771, 18.887], [8.105, 4.511, 18.911], [3.933, 6.951, 19.068], [3.933, 0.683, 19.044], [8.108, 6.948, 19.067], [8.11, 0.682, 19.036], [6.017, 8.782, 19.821], [6.02, 2.497, 19.812], [1.843, 8.782, 19.819], [1.849, 2.499, 19.808], [6.019, 5.645, 20.418], [6.022, 11.899, 20.389], [1.848, 5.644, 20.416], [1.842, 11.9, 20.39], [3.928, 10.094, 21.17], [3.933, 3.813, 21.154], [8.101, 10.083, 21.18], [8.111, 3.811, 21.152], [3.926, 7.669, 21.326], [3.937, 1.363, 21.328], [8.106, 7.66, 21.329], [8.113, 1.365, 21.314], [6.01, 10.031, 22.358], [6.026, 3.737, 22.299], [1.836, 10.02, 22.357], [1.847, 3.733, 22.307], [6.019, 7.581, 22.5], [6.031, 1.272, 22.49], [1.834, 7.575, 22.505], [1.846, 1.268, 22.496], [3.927, 11.984, 23.23], [3.932, 5.769, 23.178], [8.105, 11.979, 23.222], [8.109, 5.756, 23.183], [3.922, 8.912, 23.856], [3.943, 2.63, 23.791], [8.093, 8.89, 23.895], [8.12, 2.634, 23.784]]}, "structure_relaxed_in_r2scan": {"lattice_angstrom": [[8.349, 0.0, 0.0], [0.0, 12.523, 0.0], [1.502, -0.793, 40.497]], "species": ["Si", "Si", "Si", "Si", "Ni", "Ni", "Ni", "Ni", "Ni", "Ni", "Ni", "Ni", "Si", "Si", "Si", "Si", "Sc", "Sc", "Sc", "Sc", "Sc", "Sc", "Sc", "Sc", "P", "P", "P", "P", "P", "P", "P", "In", "In", "Sc", "In", "In", "In", "In", "P", "P", "P", "P", "P", "P", "In", "In", "In", "In", "In", "In", "P", "P", "P", "P", "P", "P", "In", "In", "In", "In", "In", "In", "P", "P", "P", "P", "P", "P", "In", "In", "In", "In", "In", "In", "P", "P", "P", "P", "P", "P", "In", "In", "In", "In", "In", "In", "P", "P", "P", "P", "P", "P", "In", "In", "In", "In", "In", "In", "P", "P", "P", "P", "P", "P", "In", "In", "In", "In", "In", "In", "P", "P", "P", "P", "P", "P", "In", "In", "In", "In", "In", "P", "In", "P", "P", "P", "P", "P", "P", "Sc", "Sc", "Sc", "Sc", "Sc", "Sc", "Sc", "Sc", "Si", "Si", "Si", "Si", "Ni", "Ni", "Ni", "Ni", "Ni", "Ni", "Ni", "Ni", "Si", "Si", "Si", "Si", "Sc", "Sc", "Sc", "Sc", "Sc", "Sc", "Sc", "Sc", "Si", "Si", "Si", "Si", "Ni", "Ni", "Ni", "Ni", "Ni", "Ni", "Ni", "Ni", "Si", "Si", "Si", "Si", "Sc", "Sc", "Sc", "Sc", "Sc", "Sc", "Sc", "Sc", "Si", "Si", "Si", "Si", "Ni", "Ni", "Ni", "Ni", "Ni", "Ni", "Ni", "Ni", "Si", "Si", "Si", "Si", "Sc", "Sc", "Sc", "Sc", "Sc", "Sc", "Sc", "Sc"], "cartesian_positions_angstrom": [[4.546, 5.286, -15.998], [0.355, 5.257, -15.981], [0.348, 11.483, -15.88], [4.506, 11.504, -15.883], [4.504, 7.674, -15.768], [4.573, 1.392, -15.806], [0.326, 7.645, -15.757], [0.349, 1.369, -15.764], [2.446, 5.418, -14.93], [6.634, 5.317, -14.86], [6.6, 11.768, -14.834], [2.418, 11.658, -14.775], [2.477, 1.508, -14.734], [2.407, 7.801, -14.739], [6.592, 7.714, -14.727], [6.621, 1.573, -14.763], [4.475, 3.425, -13.953], [0.532, 3.371, -13.835], [4.504, 9.708, -13.596], [0.311, 9.705, -13.543], [4.436, 6.491, -13.193], [0.416, 6.454, -13.16], [0.362, 0.37, -13.068], [4.509, 0.379, -13.075], [2.457, 4.689, -12.818], [6.655, 4.667, -12.736], [6.555, 11.323, -12.65], [2.462, 11.377, -12.562], [6.683, 2.374, -12.562], [2.418, 8.244, -12.528], [6.574, 8.031, -12.479], [2.162, 1.928, -10.879], [3.804, 5.317, -10.546], [6.553, 6.227, -10.49], [7.014, 10.456, -10.183], [5.286, 1.949, -10.263], [1.516, 10.547, -10.169], [1.148, 6.578, -10.226], [2.1, 4.069, -9.016], [6.114, 4.111, -8.988], [6.358, 8.298, -8.908], [6.224, 12.525, -8.852], [2.152, 8.441, -8.811], [2.078, 0.135, -8.849], [4.14, 12.421, -7.382], [4.102, 4.119, -7.331], [4.282, 8.319, -7.422], [-0.01, 12.65, -7.398], [-0.073, 4.188, -7.504], [0.039, 8.41, -7.318], [4.172, 2.018, -5.891], [4.176, 6.243, -5.908], [4.179, 10.37, -5.882], [-0.003, 2.176, -5.899], [0.001, 6.251, -5.933], [-0.005, 10.526, -5.894], [6.262, 10.436, -4.428], [6.262, 2.087, -4.428], [6.262, 6.262, -4.428], [2.087, 10.436, -4.428], [2.087, 2.087, -4.428], [2.087, 6.262, -4.428], [6.262, 0.0, -2.952], [6.262, 4.174, -2.952], [6.262, 8.349, -2.952], [2.087, 0.0, -2.952], [2.087, 4.174, -2.952], [2.087, 8.349, -2.952], [0.0, 8.349, -1.476], [0.0, 12.524, -1.476], [0.0, 4.174, -1.476], [4.174, 8.349, -1.476], [4.174, 12.524, -1.476], [4.174, 4.174, -1.476], [0.0, 10.436, 0.0], [0.0, 2.087, 0.0], [0.0, 6.262, 0.0], [4.174, 10.436, 0.0], [4.174, 2.087, 0.0], [4.174, 6.262, 0.0], [2.087, 6.262, 1.476], [2.087, 10.436, 1.476], [2.087, 2.087, 1.476], [6.262, 6.262, 1.476], [6.262, 10.436, 1.476], [6.262, 2.087, 1.476], [2.087, 8.349, 2.952], [2.087, 0.0, 2.952], [2.087, 4.174, 2.952], [6.262, 8.349, 2.952], [6.262, 0.0, 2.952], [6.262, 4.174, 2.952], [4.174, 4.174, 4.428], [4.174, 8.349, 4.428], [4.174, 12.524, 4.428], [0.0, 4.174, 4.428], [0.0, 8.349, 4.428], [0.0, 0.0, 4.428], [4.167, 6.262, 5.934], [4.117, 10.427, 5.894], [4.153, 2.094, 5.943], [0.012, 6.262, 5.941], [-0.056, 10.427, 5.884], [0.017, 2.091, 5.94], [6.261, 2.169, 7.403], [6.26, 6.16, 7.417], [6.204, 10.407, 7.331], [2.078, 2.162, 7.486], [2.088, 6.199, 7.458], [2.017, 10.412, 7.332], [6.373, 4.162, 8.967], [6.197, 12.488, 8.787], [2.005, 12.475, 8.822], [6.154, 8.342, 8.853], [1.959, 8.363, 8.885], [2.573, 4.211, 9.027], [4.108, 12.342, 10.215], [8.26, 12.364, 10.244], [4.053, 8.412, 10.303], [8.205, 8.366, 10.343], [4.528, 4.166, 10.965], [1.729, 4.422, 11.02], [7.633, 4.165, 11.275], [8.175, 10.458, 12.016], [3.993, 10.466, 12.02], [3.969, 1.378, 12.155], [7.996, 1.355, 12.213], [4.009, 6.898, 12.359], [8.085, 6.911, 12.451], [1.842, 2.597, 12.89], [6.045, 8.75, 12.882], [1.887, 8.75, 12.893], [5.974, 2.607, 13.135], [6.053, 12.012, 13.332], [1.909, 5.707, 13.416], [1.873, 11.971, 13.389], [5.997, 5.654, 13.516], [8.137, 10.124, 14.359], [3.975, 10.074, 14.364], [8.128, 3.844, 14.443], [3.91, 3.831, 14.469], [3.914, 1.372, 14.413], [3.966, 7.72, 14.45], [8.149, 1.408, 14.448], [8.095, 7.784, 14.489], [1.877, 10.049, 15.354], [6.061, 10.021, 15.357], [1.839, 3.783, 15.487], [6.032, 3.819, 15.526], [1.861, 1.319, 15.549], [6.028, 1.294, 15.57], [1.86, 7.592, 15.576], [6.029, 7.577, 15.606], [3.948, 12.02, 16.315], [3.944, 5.778, 16.394], [8.119, 12.032, 16.332], [8.117, 5.787, 16.387], [3.935, 8.864, 16.996], [3.954, 2.609, 16.978], [8.134, 8.873, 17.0], [8.104, 2.613, 16.977], [6.035, 10.686, 17.677], [6.031, 4.464, 17.764], [1.861, 10.704, 17.677], [1.849, 4.444, 17.735], [6.027, 6.909, 17.87], [6.025, 0.609, 17.827], [1.857, 6.885, 17.857], [1.863, 0.62, 17.822], [3.94, 10.806, 18.867], [3.932, 4.542, 18.89], [8.126, 10.794, 18.87], [8.121, 4.541, 18.89], [3.94, 6.952, 19.036], [3.942, 0.678, 19.004], [8.115, 6.951, 19.03], [8.119, 0.675, 18.999], [6.024, 8.773, 19.792], [6.028, 2.492, 19.782], [1.854, 8.774, 19.788], [1.858, 2.492, 19.776], [6.027, 5.647, 20.381], [6.033, 11.894, 20.338], [1.853, 5.644, 20.38], [1.852, 11.898, 20.348], [3.936, 10.095, 21.139], [3.941, 3.808, 21.119], [8.113, 10.074, 21.14], [8.121, 3.811, 21.111], [3.932, 7.685, 21.28], [3.942, 1.387, 21.271], [8.115, 7.671, 21.275], [8.123, 1.388, 21.255], [6.024, 10.027, 22.311], [6.034, 3.747, 22.261], [1.846, 10.017, 22.317], [1.857, 3.743, 22.274], [6.029, 7.606, 22.453], [6.036, 1.295, 22.424], [1.842, 7.595, 22.461], [1.856, 1.297, 22.442], [3.939, 12.012, 23.197], [3.94, 5.777, 23.142], [8.119, 11.996, 23.161], [8.115, 5.764, 23.145], [3.934, 8.931, 23.806], [3.949, 2.639, 23.749], [8.104, 8.908, 23.84], [8.122, 2.654, 23.722]]}}, {"contact_face": "(011)", "contact_strains_percent": [4.7, -2.4], "area_angstrom2": 104.6, "formula": "In48Ni32P56Sc40Si32", "electron_barrier_eV": 0.28, "hole_barrier_eV": 1.06, "interface_energy_J_per_m2": 0.09, "rough_electron_barriers_at_the_semiconductors_upper_and_lower_faces_from_the_field_in_its_middle_eV": [-0.26, 0.81], "k_mesh": [4, 2, 1], "largest_force_eV_per_angstrom": 0.082, "relaxation_settled": true, "thickest_mixed_layer_angstrom": 0.0, "contact_atoms": 104, "contact_atoms_over_3.6_angstrom_from_the_semiconductors": 73, "structure_from_the_learned_potential": {"lattice_angstrom": [[8.349, 0.0, 0.0], [0.0, 12.523, 0.0], [-2.389, -4.876, 40.698]], "species": ["Si", "Si", "Si", "Si", "Ni", "Ni", "Ni", "Ni", "Ni", "Ni", "Ni", "Ni", "Si", "Si", "Si", "Si", "Sc", "Sc", "Sc", "Sc", "Sc", "Sc", "Sc", "Sc", "P", "P", "P", "P", "P", "P", "P", "In", "In", "In", "In", "In", "In", "P", "P", "P", "P", "P", "P", "In", "In", "In", "In", "In", "In", "P", "P", "P", "P", "P", "P", "In", "In", "In", "In", "In", "In", "P", "P", "P", "P", "P", "P", "In", "In", "In", "In", "In", "In", "P", "P", "P", "P", "P", "P", "In", "In", "In", "In", "In", "In", "P", "P", "P", "P", "P", "P", "In", "In", "In", "In", "In", "In", "P", "P", "P", "P", "P", "P", "In", "In", "In", "In", "In", "In", "P", "P", "P", "P", "P", "P", "In", "In", "In", "In", "In", "In", "P", "P", "P", "P", "P", "P", "P", "Sc", "Sc", "Sc", "Sc", "Sc", "Sc", "Sc", "Sc", "Ni", "Ni", "Si", "Si", "Si", "Ni", "Ni", "Si", "Ni", "Ni", "Si", "Si", "Ni", "Ni", "Si", "Si", "Sc", "Sc", "Sc", "Sc", "Sc", "Sc", "Sc", "Sc", "Ni", "Ni", "Ni", "Ni", "Si", "Si", "Si", "Si", "Si", "Si", "Si", "Si", "Ni", "Ni", "Ni", "Ni", "Sc", "Sc", "Sc", "Sc", "Sc", "Sc", "Sc", "Sc", "Ni", "Ni", "Ni", "Ni", "Si", "Si", "Si", "Si", "Si", "Si", "Si", "Si", "Ni", "Ni", "Ni", "Ni", "Sc", "Sc", "Sc", "Sc", "Sc", "Sc", "Sc", "Sc"], "cartesian_positions_angstrom": [[8.294, 11.267, -15.945], [4.118, 11.849, -15.94], [8.279, 5.014, -15.906], [4.109, 5.568, -15.895], [4.262, 1.76, -15.892], [0.079, 2.566, -15.882], [4.282, 7.98, -15.858], [0.143, 8.851, -15.787], [6.223, 11.964, -14.937], [6.205, 5.765, -14.902], [2.022, 4.862, -14.898], [2.015, 11.026, -14.902], [6.394, 8.2, -14.876], [2.198, 2.408, -14.852], [6.364, 1.891, -14.846], [2.232, 8.64, -14.71], [4.449, 10.07, -13.746], [0.223, 0.567, -13.67], [0.108, 6.827, -13.623], [4.314, 3.771, -13.612], [8.222, 3.736, -13.386], [4.102, 6.879, -13.366], [4.001, 0.592, -13.369], [8.107, 10.08, -13.348], [6.235, 5.239, -12.703], [6.263, 11.864, -12.725], [2.113, 5.291, -12.696], [2.14, 11.411, -12.707], [6.236, 8.439, -12.616], [0.036, 2.003, -11.58], [4.19, 2.307, -11.542], [6.898, 10.522, -10.378], [1.484, 10.489, -10.355], [6.885, 6.188, -10.327], [1.428, 6.166, -10.301], [6.289, 2.08, -10.204], [2.101, 2.114, -10.181], [2.102, 8.344, -9.052], [6.272, 8.36, -9.028], [2.063, 12.468, -8.809], [6.266, 12.466, -8.8], [6.293, 4.213, -8.774], [2.058, 4.224, -8.749], [4.163, 12.457, -7.367], [4.184, 4.231, -7.359], [4.186, 8.347, -7.517], [-0.007, 12.517, -7.326], [-0.01, 4.18, -7.283], [0.006, 8.356, -7.464], [4.174, 2.08, -5.925], [4.175, 6.32, -5.91], [4.174, 10.372, -5.911], [-0.0, 2.076, -5.861], [0.003, 6.312, -5.894], [0.003, 10.4, -5.904], [6.262, 10.436, -4.428], [6.262, 2.087, -4.428], [6.262, 6.262, -4.428], [2.087, 10.436, -4.428], [2.087, 2.087, -4.428], [2.087, 6.262, -4.428], [6.262, 0.0, -2.952], [6.262, 4.174, -2.952], [6.262, 8.349, -2.952], [2.087, 0.0, -2.952], [2.087, 4.174, -2.952], [2.087, 8.349, -2.952], [0.0, 8.349, -1.476], [0.0, 12.524, -1.476], [0.0, 4.174, -1.476], [4.174, 8.349, -1.476], [4.174, 12.524, -1.476], [4.174, 4.174, -1.476], [0.0, 10.436, 0.0], [0.0, 2.087, 0.0], [0.0, 6.262, 0.0], [4.174, 10.436, 0.0], [4.174, 2.087, 0.0], [4.174, 6.262, 0.0], [2.087, 6.262, 1.476], [2.087, 10.436, 1.476], [2.087, 2.087, 1.476], [6.262, 6.262, 1.476], [6.262, 10.436, 1.476], [6.262, 2.087, 1.476], [2.087, 8.349, 2.952], [2.087, 0.0, 2.952], [2.087, 4.174, 2.952], [6.262, 8.349, 2.952], [6.262, 0.0, 2.952], [6.262, 4.174, 2.952], [4.174, 4.174, 4.428], [4.174, 8.349, 4.428], [4.174, 12.524, 4.428], [0.0, 4.174, 4.428], [0.0, 8.349, 4.428], [0.0, 0.0, 4.428], [4.148, 6.269, 5.896], [4.216, 10.448, 5.937], [4.196, 2.078, 5.979], [-0.022, 6.264, 5.889], [-0.002, 10.431, 5.897], [0.007, 2.078, 5.965], [6.283, 1.997, 7.468], [6.239, 6.285, 7.312], [6.312, 10.504, 7.412], [2.096, 1.997, 7.441], [2.056, 6.255, 7.32], [2.085, 10.456, 7.324], [6.256, 4.223, 8.823], [2.028, 8.346, 8.805], [6.227, 8.352, 8.835], [2.048, 4.206, 8.846], [1.977, 12.417, 8.941], [6.449, 12.484, 9.087], [4.178, 12.01, 10.127], [4.166, 4.453, 10.22], [8.307, 4.619, 10.256], [4.104, 8.283, 10.242], [8.315, 8.512, 10.272], [0.136, 0.2, 10.954], [4.109, 6.394, 12.021], [8.252, 6.62, 12.062], [4.029, 9.995, 12.131], [8.137, 10.227, 12.174], [4.018, 0.848, 12.3], [4.009, 3.061, 12.39], [8.225, 3.387, 12.434], [6.242, 8.252, 13.038], [2.042, 11.442, 13.137], [2.021, 5.039, 13.128], [6.389, 1.904, 13.28], [1.724, 8.312, 13.34], [5.994, 5.0, 13.414], [5.905, 11.361, 13.492], [1.667, 1.943, 13.542], [4.051, 9.371, 14.388], [8.225, 10.187, 14.433], [3.926, 6.973, 14.438], [8.104, 6.418, 14.501], [8.08, 0.127, 14.555], [4.065, 3.189, 14.605], [8.247, 4.028, 14.591], [3.921, 0.685, 14.636], [6.039, 7.033, 15.425], [1.872, 6.318, 15.429], [1.979, 10.076, 15.514], [6.144, 9.508, 15.528], [1.877, 0.006, 15.585], [6.006, 0.818, 15.638], [6.159, 3.28, 15.64], [1.986, 3.838, 15.642], [0.087, 8.254, 16.535], [0.075, 1.975, 16.619], [4.262, 11.352, 16.586], [4.256, 5.143, 16.566], [3.727, 8.28, 16.885], [3.717, 2.023, 17.003], [7.913, 5.094, 16.979], [7.878, 11.351, 16.924], [6.12, 9.412, 17.872], [6.132, 3.127, 17.954], [1.956, 10.233, 17.852], [1.963, 3.949, 17.964], [1.837, 6.391, 17.815], [1.808, 0.138, 17.915], [6.002, 6.981, 17.813], [5.971, 0.683, 17.948], [8.208, 9.53, 18.993], [8.213, 3.256, 19.061], [4.035, 10.081, 19.006], [4.043, 3.859, 19.056], [3.899, 6.301, 18.966], [3.884, -0.018, 19.049], [8.07, 7.098, 18.981], [8.066, 0.823, 19.038], [2.123, 8.237, 19.977], [2.137, 1.977, 20.04], [6.312, 11.375, 20.028], [6.307, 5.128, 20.01], [5.771, 8.254, 20.308], [5.766, 1.999, 20.388], [1.597, 5.114, 20.337], [1.581, 11.365, 20.349], [8.179, 9.39, 21.32], [8.18, 3.14, 21.378], [3.998, 10.23, 21.321], [4.022, 3.961, 21.38], [3.863, 6.401, 21.296], [3.852, 0.132, 21.354], [8.033, 6.956, 21.316], [8.035, 0.704, 21.354], [1.901, 9.518, 22.46], [1.912, 3.262, 22.49], [6.075, 10.097, 22.469], [6.087, 3.86, 22.524], [5.937, 6.291, 22.416], [5.939, 0.014, 22.462], [1.762, 7.088, 22.421], [1.765, 0.831, 22.471], [4.174, 8.242, 23.399], [4.186, 1.966, 23.426], [-0.002, 11.382, 23.431], [0.014, 5.107, 23.449], [7.806, 8.24, 23.758], [7.802, 1.985, 23.802], [3.629, 5.133, 23.758], [3.622, 11.376, 23.781]]}, "structure_relaxed_in_r2scan": {"lattice_angstrom": [[8.349, 0.0, 0.0], [0.0, 12.523, 0.0], [-2.41, -4.869, 40.659]], "species": ["Si", "Si", "Si", "Si", "Ni", "Ni", "Ni", "Ni", "Ni", "Ni", "Ni", "Ni", "Si", "Si", "Si", "Si", "Sc", "Sc", "Sc", "Sc", "Sc", "Sc", "Sc", "Sc", "P", "P", "P", "P", "P", "P", "P", "In", "In", "In", "In", "In", "In", "P", "P", "P", "P", "P", "P", "In", "In", "In", "In", "In", "In", "P", "P", "P", "P", "P", "P", "In", "In", "In", "In", "In", "In", "P", "P", "P", "P", "P", "P", "In", "In", "In", "In", "In", "In", "P", "P", "P", "P", "P", "P", "In", "In", "In", "In", "In", "In", "P", "P", "P", "P", "P", "P", "In", "In", "In", "In", "In", "In", "P", "P", "P", "P", "P", "P", "In", "In", "In", "In", "In", "In", "P", "P", "P", "P", "P", "P", "In", "In", "In", "In", "In", "In", "P", "P", "P", "P", "P", "P", "P", "Sc", "Sc", "Sc", "Sc", "Sc", "Sc", "Sc", "Sc", "Ni", "Ni", "Si", "Si", "Si", "Ni", "Ni", "Si", "Ni", "Ni", "Si", "Si", "Ni", "Ni", "Si", "Si", "Sc", "Sc", "Sc", "Sc", "Sc", "Sc", "Sc", "Sc", "Ni", "Ni", "Ni", "Ni", "Si", "Si", "Si", "Si", "Si", "Si", "Si", "Si", "Ni", "Ni", "Ni", "Ni", "Sc", "Sc", "Sc", "Sc", "Sc", "Sc", "Sc", "Sc", "Ni", "Ni", "Ni", "Ni", "Si", "Si", "Si", "Si", "Si", "Si", "Si", "Si", "Ni", "Ni", "Ni", "Ni", "Sc", "Sc", "Sc", "Sc", "Sc", "Sc", "Sc", "Sc"], "cartesian_positions_angstrom": [[8.319, 11.249, -15.918], [4.133, 11.858, -15.922], [8.301, 5.005, -15.905], [4.129, 5.582, -15.904], [4.267, 1.74, -15.884], [0.078, 2.565, -15.868], [4.272, 7.977, -15.852], [0.126, 8.861, -15.779], [6.252, 12.01, -14.938], [6.22, 5.768, -14.92], [2.043, 4.788, -14.908], [2.037, 11.018, -14.91], [6.38, 8.196, -14.875], [2.198, 2.391, -14.858], [6.368, 1.896, -14.85], [2.226, 8.665, -14.723], [4.444, 10.085, -13.72], [0.243, 0.559, -13.656], [0.093, 6.812, -13.61], [4.314, 3.772, -13.616], [8.219, 3.739, -13.386], [4.122, 6.874, -13.368], [4.012, 0.588, -13.347], [8.11, 10.081, -13.296], [6.226, 5.231, -12.704], [6.258, 11.84, -12.72], [2.119, 5.363, -12.721], [2.155, 11.414, -12.71], [6.23, 8.443, -12.627], [0.016, 1.999, -11.578], [4.178, 2.327, -11.54], [6.911, 10.511, -10.345], [1.468, 10.495, -10.358], [6.897, 6.2, -10.326], [1.398, 6.162, -10.307], [6.277, 2.094, -10.189], [2.087, 2.108, -10.178], [2.106, 8.341, -9.05], [6.247, 8.357, -9.016], [2.06, 12.469, -8.809], [6.258, 12.472, -8.801], [6.284, 4.222, -8.776], [2.061, 4.223, -8.754], [4.16, 12.452, -7.363], [4.181, 4.23, -7.356], [4.174, 8.348, -7.507], [-0.012, 12.526, -7.329], [-0.009, 4.178, -7.293], [0.002, 8.354, -7.481], [4.172, 2.078, -5.919], [4.173, 6.32, -5.9], [4.172, 10.373, -5.898], [-0.002, 2.08, -5.854], [0.002, 6.314, -5.894], [0.002, 10.4, -5.903], [6.262, 10.436, -4.428], [6.262, 2.087, -4.428], [6.262, 6.262, -4.428], [2.087, 10.436, -4.428], [2.087, 2.087, -4.428], [2.087, 6.262, -4.428], [6.262, 0.0, -2.952], [6.262, 4.174, -2.952], [6.262, 8.349, -2.952], [2.087, 0.0, -2.952], [2.087, 4.174, -2.952], [2.087, 8.349, -2.952], [0.0, 8.349, -1.476], [0.0, 12.524, -1.476], [0.0, 4.174, -1.476], [4.174, 8.349, -1.476], [4.174, 12.524, -1.476], [4.174, 4.174, -1.476], [0.0, 10.436, 0.0], [0.0, 2.087, 0.0], [0.0, 6.262, 0.0], [4.174, 10.436, 0.0], [4.174, 2.087, 0.0], [4.174, 6.262, 0.0], [2.087, 6.262, 1.476], [2.087, 10.436, 1.476], [2.087, 2.087, 1.476], [6.262, 6.262, 1.476], [6.262, 10.436, 1.476], [6.262, 2.087, 1.476], [2.087, 8.349, 2.952], [2.087, 0.0, 2.952], [2.087, 4.174, 2.952], [6.262, 8.349, 2.952], [6.262, 0.0, 2.952], [6.262, 4.174, 2.952], [4.174, 4.174, 4.428], [4.174, 8.349, 4.428], [4.174, 12.524, 4.428], [0.0, 4.174, 4.428], [0.0, 8.349, 4.428], [0.0, 0.0, 4.428], [4.146, 6.27, 5.899], [4.208, 10.446, 5.933], [4.191, 2.083, 5.973], [-0.022, 6.266, 5.888], [-0.007, 10.432, 5.901], [0.0, 2.08, 5.958], [6.276, 1.995, 7.479], [6.24, 6.293, 7.327], [6.302, 10.514, 7.426], [2.093, 1.999, 7.448], [2.052, 6.258, 7.339], [2.08, 10.472, 7.344], [6.266, 4.235, 8.843], [2.027, 8.351, 8.828], [6.221, 8.358, 8.848], [2.037, 4.214, 8.865], [1.96, 12.437, 8.964], [6.441, 12.492, 9.104], [4.16, 11.987, 10.15], [4.166, 4.396, 10.247], [8.304, 4.615, 10.316], [4.102, 8.284, 10.283], [8.307, 8.592, 10.304], [0.114, 0.218, 11.005], [4.16, 6.373, 12.056], [8.305, 6.663, 12.08], [4.043, 9.984, 12.176], [8.128, 10.282, 12.211], [4.038, 0.825, 12.323], [3.992, 3.029, 12.394], [8.234, 3.322, 12.444], [6.264, 8.271, 13.027], [2.068, 11.431, 13.122], [2.04, 5.014, 13.106], [6.375, 1.908, 13.275], [1.717, 8.33, 13.356], [5.995, 4.981, 13.436], [5.91, 11.368, 13.491], [1.698, 1.922, 13.542], [4.033, 9.334, 14.396], [8.234, 10.242, 14.469], [3.946, 6.987, 14.412], [8.138, 6.407, 14.464], [8.058, 0.159, 14.53], [4.097, 3.113, 14.604], [8.252, 4.046, 14.569], [3.919, 0.647, 14.652], [6.065, 7.006, 15.429], [1.907, 6.304, 15.431], [1.979, 10.089, 15.528], [6.149, 9.477, 15.52], [1.856, -0.004, 15.562], [5.996, 0.827, 15.65], [6.175, 3.267, 15.647], [1.994, 3.846, 15.624], [0.1, 8.24, 16.524], [0.092, 1.972, 16.618], [4.28, 11.336, 16.592], [4.265, 5.148, 16.553], [3.732, 8.284, 16.881], [3.709, 2.03, 17.003], [7.92, 5.076, 16.955], [7.872, 11.339, 16.915], [6.08, 9.415, 17.859], [6.093, 3.154, 17.939], [1.917, 10.2, 17.854], [1.924, 3.927, 17.94], [1.865, 6.359, 17.817], [1.832, 0.098, 17.895], [6.032, 6.996, 17.808], [5.991, 0.711, 17.941], [8.176, 9.493, 18.993], [8.187, 3.228, 19.06], [4.0, 10.101, 19.014], [4.016, 3.885, 19.051], [3.951, 6.311, 18.95], [3.919, 0.007, 19.017], [8.115, 7.061, 18.944], [8.105, 0.798, 19.01], [2.118, 8.216, 19.971], [2.13, 1.951, 20.026], [6.3, 11.387, 20.016], [6.31, 5.14, 20.001], [5.78, 8.266, 20.302], [5.765, 2.009, 20.371], [1.599, 5.093, 20.325], [1.579, 11.342, 20.33], [8.134, 9.431, 21.313], [8.122, 3.167, 21.362], [3.95, 10.191, 21.314], [3.961, 3.923, 21.36], [3.89, 6.365, 21.272], [3.877, 0.096, 21.316], [8.064, 6.984, 21.277], [8.06, 0.738, 21.319], [1.87, 9.486, 22.444], [1.866, 3.229, 22.469], [6.04, 10.126, 22.455], [6.046, 3.879, 22.494], [5.976, 6.31, 22.404], [5.974, 0.05, 22.429], [1.804, 7.058, 22.404], [1.8, 0.777, 22.426], [4.169, 8.228, 23.37], [4.166, 1.949, 23.399], [-0.016, 11.4, 23.401], [0.003, 5.119, 23.412], [7.797, 8.248, 23.721], [7.793, 1.996, 23.771], [3.616, 5.132, 23.722], [3.618, 11.365, 23.756]]}}], "notes_on_the_results": {"notes": ["in cells 1 and 2 the two interfaces together are rich in the semiconductor's anions, as the search could choose among a face's endings and add atoms; a real contact with fewer to draw on could have another barrier", "the chemical potentials given are in the middle of the range that the two crystals allow; the search could add or remove atoms at those, as if from a reservoir, and the interface energy includes what that gained; had the two crystals been their only source, with pure elements left over, the same cells would give about 1.5 J/m², or less if those elements reacted in turn", "at electron barriers under 0.09 eV the Fermi level is inside r²SCAN's own conduction band, whose electrons may hold the barrier up", "in 1 of its 2 cells the two crystals have mixed, so the interface isn't abrupt: the barrier there is that of the mixed layer found, and not of the contact's own crystal and face, and the interface energy includes the heat of that reaction, as far as this thin cell and short search let it go"]}, "run_times": ["structure search with the learned potential PET-MAD, 3 runs (180 to 209 atoms): 839 to 1,616 s each on 16 vCPUs (AMD EPYC).", "r²SCAN relaxation in our DFT code, 2 runs (208 to 209 atoms): 287 to 457 s each on 16 vCPUs (AMD EPYC).", "r²SCAN single point in our DFT code (209 atoms): 369 s on 60 vCPUs (AMD EPYC).", "r²SCAN single point in our DFT code (208 atoms): 174 s on 60 vCPUs (AMD EPYC)."]}